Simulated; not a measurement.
{"formula": "SiSeS", "space_group": "P2_1/c", "property": "point defect", "of": {"defect": "Fe on Si's site"}, "method": {"name": "HSE06 supercell at one k-point, with the atoms held where r²SCAN+rVV10 left them after a search in PBEsol, and corrected for its size", "program": "VASP 6.6.1, with our DFT code for the band gap and the permittivities, and pydefect 0.10.1 for the correction", "known_error": "Twelve levels of V to Ni in five semiconductors, none an oxide or halide, lay 0.2 eV too near the valence band on average and up to 0.75."}, "notes": ["Charges from +2 to −4 were calculated, in a supercell of 48 atoms whose images lie 10.8 Å apart. There, at one mean-value k-point, away from Γ, VASP relaxed 35 defect structures with PBEsol, and then, with r²SCAN+rVV10, the best at each charge that the defect held. A relaxation stops, often at its first step in the second functional, once it is predicted to gain under 4 meV more in the first or 8 meV in the second, and that gain is counted. One that runs out of steps may have up to 50 meV left. The size correction (after Kumagai and Oba) uses a static permittivity of 4.3 to 7.4 by axis.", "Where Fe has a partly filled d or f shell, its levels are less sure, since its structures and spins are r²SCAN's, and a hybrid too can misplace such a shell.", "Only the nearest neighbours are listed, so longer bonds may be left out.", "The remaining notes are on the crystal's structure and ground state.", "The gap in r²SCAN+rVV10 is typically 20 to 30% too narrow, by our tests."], "caution": "Some of these results are doubtful; see the notes after them.", "values": {"host_band_gap_eV": 3.69, "stable_charges": [1, 0, -1, -2], "transition_levels": [{"charges": "+1/0", "above_valence_band_eV": 0.0, "below_conduction_band_eV": 3.69}, {"charges": "0/-1", "above_valence_band_eV": 0.9, "below_conduction_band_eV": 2.8}, {"charges": "-1/-2", "above_valence_band_eV": 2.84, "below_conduction_band_eV": 0.85}]}, "structure": {"cell": {"a": 6.657, "b": 7.685, "c": 6.173, "beta": 108.12}, "sites": [["Si", "4e", 0.1267, 0.1316, 0.1242], ["Se", "4e", 0.2684, 0.129, 0.5122], ["S", "4e", 0.2099, 0.6148, 0.5143]], "relaxed_in": "r²SCAN+rVV10", "starting_structure": "a calculated one, made by putting other elements into a structure from the Materials Project or the Crystallography Open Database and relaxing it with the learned potential PET-OMat"}, "ground_state": {"method": "r²SCAN+rVV10", "program": "our DFT code", "energy_above_hull_meV_per_atom": 5, "magnetic_order": "none"}, "notes_on_the_results": {"notes": ["VASP then ran HSE06 on five of the defect's structures and on the perfect cell, with the atoms held. Those are the states that were stable in r²SCAN or might become so, and the hybrid hasn't tested any other charge. The valence-band top is the perfect cell's highest level, moved by r²SCAN's step from its k-point to the true top, and the gap of 3.7 eV is HSE06's by our DFT code.", "As the Fermi level rises through the gap, the defect's charge goes from +1 to 0, then −1, then −2. (+1/0) lies 0.00 eV above the valence-band top and 3.69 eV below the conduction-band bottom. (0/−1) lies 0.90 eV above the valence-band top and 2.80 eV below the conduction-band bottom. (−1/−2) lies 2.84 eV above the valence-band top and 0.85 eV below the conduction-band bottom.", "Counting from the valence-band top, the study from r²SCAN+rVV10's energies, in the same gap, has (+1/0) at 0.38 eV; (0/−1) at 1.25 eV; (−1/−2) at 3.15 eV.", "At a charge of −2, with four unpaired electrons and 95% of the atoms' spin on one Fe, it has 2 S at 2.32 Å, 2 Se at 2.42 Å and 1 Si at 2.70 Å, where Si had 2 S at 2.14 Å, 2 Se at 2.28 Å and 1 Si at 2.77 Å. At a charge of −1, with five unpaired electrons and 86% of the atoms' spin on one Fe, it has 2 S at 2.26 Å, 2 Se at 2.40 Å and 1 Si at 2.75 Å, where Si had 2 S at 2.14 Å, 2 Se at 2.28 Å and 1 Si at 2.77 Å. At a charge of 0, with four unpaired electrons and 91% of the atoms' spin on one Fe, it has 2 S at 2.20 Å and 2 Se at 2.33 Å, where Si had 2 S at 2.14 Å and 2 Se at 2.28 Å. At a charge of +1, with three unpaired electrons and 83% of the atoms' spin on one Fe, it has 2 S at 2.15 Å and 2 Se at 2.28 Å, where Si had 2 S at 2.14 Å and 2 Se at 2.28 Å.", "The level (+1/0) lies so near the valence-band top that the charge +1 may not be stable. In the study in r²SCAN, the last hole at a charge of +1 is bound hardly more deeply, if at all, than one that traps itself in the perfect crystal, which gains 0.28 eV with its self-interaction avoided. So it may belong or pass to the host, and that charge may not be stable. HSE06 often makes so wide a gap too narrow, by a few tenths of an eV or, in the widest, by over 2 eV, so levels may lie further from one edge or both than is given, and one just inside the true gap may be missed."]}, "run_times": {"this_property": ["Our DFT code, r²SCAN single point, 2 runs (12 atoms): 4 s (36 k-points) and 11 s (144 k-points) on 4 vCPUs (AMD EPYC).", "Our DFT code, r²SCAN single point with band energies (12 atoms, 36 k-points, bands at 99 k-points): 10 s on 16 vCPUs (Intel Xeon).", "Our DFT code, r²SCAN single point with band energies, 3 runs (12 atoms): from 9 s (36 k-points, bands at 15 k-points) to 19 s (72 k-points, bands at 4 k-points) on 4 vCPUs, summing to 43 s.", "Our DFT code, HSE06 single point with band energies (12 atoms, 20 k-points, bands at 3 k-points): 81 s on 16 vCPUs (AMD EPYC).", "Our DFT code, r²SCAN DFPT Γ-point phonons, permittivity and Born charges with their ground state (12 atoms, 36 k-points, further k-points of its own for the field's response): 29 s on 16 vCPUs (AMD EPYC).", "pydefect, finite-size charge corrections, 41 runs: 2 to 4 s each on 4 vCPUs, summing to 1.9 min.", "Its runs, timed or not, include those on the perfect crystal, and the semilocal search for the defect's structures."]}}